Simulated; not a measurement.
{"formula": "Sr4HgSn2", "space_group": "R-3m", "property": "Bader charges", "method": {"name": "r²SCAN, with Bader's analysis of the density", "program": "our DFT code", "known_error": "In our tests on over 100 crystals, our DFT code's and VASP's mean charges of an element differed by 0.01 e in the median, and by about 0.3 e at most, in perchlorates, where our DFT code's match a calculation with all the electrons."}, "notes": ["A Bader charge is not an oxidation state: in a salt it's usually smaller, and in an alloy it also counts how the atoms share the space.", "Our own script averages the atoms' charges, and gives any maximum of the density on a bond between two like atoms of a non-metal or metalloid to those atoms.", "The values leave out spin–orbit coupling."], "caution": "The crystal's structure or ground state is in some doubt; see the notes after the results.", "values": {"mean_charges_e": {"Sr": 1.32, "Hg": -0.83, "Sn": -2.23}, "mean_basin_volumes_Å3": {"Sr": 23.6, "Hg": 37.6, "Sn": 63.5}}, "structure": {"cell": {"a": 5.681, "c": 27.804}, "sites": [["Sr", "6c", 0, 0, 0.1242], ["Sr", "6c", 0, 0, 0.3744], ["Hg", "3a", 0, 0, 0], ["Sn", "6c", 0, 0, 0.2486]], "relaxed_in": "r²SCAN", "starting_structure": "a calculated one from the Alexandria database"}, "ground_state": {"method": "r²SCAN", "program": "our DFT code", "energy_above_hull_meV_per_atom": 6, "magnetic_order": "none"}, "notes_on_the_results": {"notes": ["The remaining notes are on the crystal's structure and ground state.", "In r²SCAN, a gap as narrow as this crystal's is often half the real one, or less."]}, "run_times": {"this_property": ["Our DFT code, r²SCAN single point with Bader charges (7 atoms, 196 k-points): 17 s on 4 vCPUs (Intel Xeon)."]}}